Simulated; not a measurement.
{"formula": "MgTe", "space_group": "P6_3mc", "property": "the gap in a hybrid whose share of exact exchange follows the crystal's screening", "method": {"name": "a dielectric-dependent hybrid, starting from the crystal as relaxed in r²SCAN+rVV10", "program": "dft", "run_in": "DD-r²SCANH with spin–orbit coupling", "in_general": "DD-r²SCANH is r²SCAN with a share 1/ε∞ of exact exchange at every range. Elements beyond Ni bring spin–orbit coupling, except beside some lanthanides. Zero-point motion, narrowing wide gaps by up to 1 eV, is omitted. Allowing for both, over 39 solids (Riemelmoser et al., 2026, Nat. Commun. 17, 8323) its mean error was 0.1 eV for gaps under 4.5 eV and 0.4 above. HSE06 rivals it only below 2 eV. The DFT code gives the permittivity and the levels, and our own scripts find the band edges among them.", "caveats": ["This hybrid has no fitted number, but its authors chose r²SCAN as its base by agreement with measured band gaps, and this crystal may have been among those compared."]}, "values": {"band_gap_by_DD-r²SCANH_in_eV": 3.91, "excess_of_the_least_direct_gap_over_the_band_gap_by_DD-r²SCANH_in_eV": 0, "electronic_permittivity_by_r²SCAN": 4.96}, "structure": {"cell": {"a": 4.559, "c": 7.426}, "sites": [["Mg", "2b", "1/3", "2/3", 0], ["Te", "2b", "1/3", "2/3", 0.3762]], "relaxed_in": "r²SCAN+rVV10", "starting_structure": "a measured one from the Crystallography Open Database"}, "notes_on_the_results": {"notes": ["The DFT code calculated the crystal as relaxed in r²SCAN+rVV10, with no atom moved, in the dielectric-dependent hybrid DD-r²SCANH, which here is r²SCAN with 20.2% exact exchange at every range.", "That share is the inverse of the electronic permittivity, which by perturbation theory in r²SCAN is 4.96, the mean of the principal values 4.92, 4.92 and 5.02.", "Band gap in DD-r²SCANH, with spin–orbit coupling: 3.91 eV, direct, at Γ. Without the coupling the band gap is 4.19 eV."]}, "run_times": {"this_calculation": ["r²SCAN DFPT permittivity and Born charges with their ground state (4 atoms, 75 k-points, 600-point k-mesh for the field's response in a reduced basis): 2.5 min on 4 vCPUs (Intel Xeon).", "r²SCAN-based global hybrid single point with band energies (4 atoms, 48 k-points, bands at 4 k-points): 16 s on 16 vCPUs (Intel Xeon).", "r²SCAN+SOC single point with band energies (4 atoms, 75 k-points, with a search for the band edges over many further k-points): 32 s on 16 vCPUs (AMD EPYC).", "r²SCAN-based global hybrid+SOC single point (4 atoms, 48 k-points): 23 s on 16 vCPUs (AMD EPYC).", "Together these used 29 vCPU-minutes."]}}